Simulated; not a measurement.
{"formula": "Cs2IBr7", "space_group": "I4/mmm", "property": "orbital make-up of the electronic states", "method": {"name": "r²SCAN+rVV10, with Löwdin's projections of the states", "program": "our DFT code", "known_error": "In our tests on 61 crystals, our DFT code and VASP agreed within 0.05 eV on a centre and 1 point on a share nine times in ten, but another choice of orbitals often changes a share by 10 to 60% of itself, and typically moves a centre by 0.1 eV, or by 0.3 for an early metal's d and 0.7 for a metal's p."}, "notes": ["Our DFT code projects the states on free atoms' orbitals, made orthogonal by Löwdin's method, and our own script averages over energy, so counts and shares are approximate.", "A shell's centre is the mean energy of the middle 80% of its filled states, over all its element's atoms, and its marks are the means around their 10% and 90% points. Its count includes its share of the bonds, so a formally empty shell has one too.", "Energies are from the valence-band top, and states are counted down to −17 eV. A shell may have gaps between its marks, so its centre is a mean and needn't be a level. Weight in a distant band can pull a mark far out, and the centre too.", "The shares of the highest filled and the lowest empty state are means over any states that are degenerate with them. Those within 0.3 eV can differ, since a flatter band nearby can outweigh that state.", "The rest of the states lies in shells that aren't named, such as most elements' outer s, or in no orbital, as between the atoms. Most metals' empty p shells aren't projected on, so their neighbours' counts and shares take in part of that weight.", "The empty d shell of Cs isn't projected on, so the other atoms' shares take in part of that weight.", "These states are calculated without spin–orbit coupling, which would split Br 4p, Cs 5p and I 5p.", "The remaining notes are on the crystal's structure and ground state.", "The gap of a halide in r²SCAN+rVV10 is typically 25 to 35% too narrow, by our tests.", "With spin–orbit coupling a gap in r²SCAN+rVV10 is usually too narrow, so it needn't be nearer the real one than the gap without."], "structure": {"cell": {"a": 8.298, "c": 11.741}, "sites": [["Cs", "4d", 0, 0.5, 0.25], ["I", "2a", 0, 0, 0], ["Br", "2b", 0, 0, 0.5], ["Br", "4e", 0, 0, 0.2826], ["Br", "8h", 0.2295, 0.2295, 0]], "relaxed_in": "r²SCAN+rVV10", "starting_structure": "a calculated one from the Alexandria database"}, "values": {"filled_shells": {"Cs 5p": {"electrons_per_atom": 6.0, "centre_eV": -7.69, "lower_mark_eV": -7.7, "upper_mark_eV": -7.7}, "I 5p": {"electrons_per_atom": 4.2, "centre_eV": null, "lower_mark_eV": null, "upper_mark_eV": -0.5}, "Br 4p": {"electrons_per_atom": 5.3, "centre_eV": -1.98, "lower_mark_eV": -4.5, "upper_mark_eV": -0.7}}, "shares_within_0.3_eV_of_the_valence_band_top_percent": {"Br 4p": 79, "I 5p": 17, "the rest": 4}, "shares_within_0.3_eV_of_the_conduction_band_bottom_percent": {"Br 4p": 59, "I 5p": 36, "the rest": 5}, "shares_of_the_highest_filled_state_percent": {"Br 4p": 93, "I 5p": 2, "the rest": 5}, "shares_of_the_lowest_empty_state_percent": {"Br 4p": 49, "I 5p": 44, "the rest": 6}}, "ground_state": {"method": "r²SCAN+rVV10", "program": "our DFT code", "energy_above_hull_meV_per_atom": 50, "magnetic_order": "none"}, "notes_on_the_results": {"notes": ["Part of I 5p lies far down, among the s bands, which pull its lower mark down to −7.7 eV, and can pull its centre too, which comes out at −4.01 eV, so neither is given as a value.", "The highest energy at which Cs 5p holds most of the states is −7.62 eV, and the next band begins 2.20 eV above that."]}, "run_times": {"this_property": ["Our DFT code, r²SCAN+rVV10 single point with density of states (10 atoms, 5×5×5 k-mesh, 10×10×10 k-mesh for the density of states): 38 s on 16 vCPUs (Intel Xeon)."]}}